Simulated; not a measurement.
{"formula": "IrSn3Ge", "space_group": "C2/m", "property": "orbital make-up of the electronic states", "method": {"name": "r²SCAN, with Löwdin's projections of the states", "program": "our DFT code", "known_error": "In our tests on 61 crystals, our DFT code and VASP agreed within 0.05 eV on a centre and 1 point on a share nine times in ten, but another choice of orbitals often changes a share by 10 to 60% of itself, and typically moves a centre by 0.1 eV, or by 0.3 for an early metal's d and 0.7 for a metal's p."}, "notes": ["Our DFT code projects the states on free atoms' orbitals, made orthogonal by Löwdin's method, and our own script averages over energy, so counts and shares are approximate.", "A shell's centre is the mean energy of the middle 80% of its filled states, over all its element's atoms, and its marks are the means around their 10% and 90% points. Its count includes its share of the bonds, so a formally empty shell has one too.", "Energies are from the Fermi level, and states are counted down to −12 eV, or −17 for Sn 5s, Sn 5p, Ge 4s and Ge 4p. A shell may have gaps between its marks, so its centre is a mean and needn't be a level. Weight in a distant band can pull a mark far out, and the centre too.", "Densities of states are of both spins, and are converged to about 5%, except beside narrow peaks and in dips. Those at the Fermi level are averaged over about 0.1 eV, so beside a steep edge they take in its tail.", "The rest of the states lies in shells that aren't named, such as most elements' outer s, or in no orbital, as between the atoms. Most metals' empty p shells aren't projected on, so their neighbours' counts and shares take in part of that weight.", "These states are calculated without spin–orbit coupling, which would split Ir 5d and Sn 5p.", "The remaining notes are on the crystal's structure and ground state.", "r²SCAN puts grey tin, the reference for Sn, about 0.1 eV per atom too far below white tin, the metal (against the real difference in Mehl et al., arXiv:2010.07168). So a metal's formation energy can be about 0.1 eV too high for each Sn atom, as our fit to measured intermetallics also finds, with a wide scatter. That changes its energy above the hull only where elemental Sn is a competing phase."], "values": {"filled_shells": {"Ir 5d": {"electrons_per_atom": 8.1, "centre_eV": -3.39, "lower_mark_eV": -5.8, "upper_mark_eV": -1.6}, "Sn 5s": {"electrons_per_atom": 1.5, "centre_eV": -7.16, "lower_mark_eV": -10.5, "upper_mark_eV": -2.3}, "Sn 5p": {"electrons_per_atom": 2.4, "centre_eV": -3.69, "lower_mark_eV": -8.9, "upper_mark_eV": -0.9}, "Ge 4s": {"electrons_per_atom": 1.6, "centre_eV": -8.46, "lower_mark_eV": -11.4, "upper_mark_eV": -2.6}, "Ge 4p": {"electrons_per_atom": 2.5, "centre_eV": -3.81, "lower_mark_eV": -8.7, "upper_mark_eV": -0.9}}, "states_at_the_fermi_level_per_eV_per_atom": 0.27, "mean_states_per_eV_per_atom_in_ranges_from_the_fermi_level": {"−1.5 to 0 eV": 0.44, "−0.3 to 0 eV": 0.24, "0 to 0.3 eV": 0.35, "0 to 1.5 eV": 0.41}, "shares_at_the_fermi_level_percent": {"Sn 5p": 44, "Ge 4p": 17, "Ir 5d": 16, "Sn 5s": 14, "Ge 4s": 5, "the rest": 5}, "states_at_the_fermi_level_per_eV_per_atom_of_its_element": {"Ir 5d": 0.21, "Sn 5s": 0.061, "Sn 5p": 0.19, "Ge 4s": 0.067, "Ge 4p": 0.23}}, "structure": {"cell": {"a": 10.467, "b": 8.504, "c": 6.389, "beta": 127.81}, "sites": [["Ir", "4i", 0.2366, 0, 0.1161], ["Sn", "4i", 0.4464, 0, 0.6784], ["Sn", "8j", 0.2286, 0.1915, 0.7501], ["Ge", "4i", 0.0562, 0, 0.2601]], "relaxed_in": "r²SCAN", "starting_structure": "a calculated one from the Alexandria database"}, "ground_state": {"method": "r²SCAN", "program": "our DFT code", "energy_above_hull_meV_per_atom": 131, "magnetic_order": "none"}, "notes_on_the_results": {"notes": ["Within 1.5 eV of the Fermi level the density of states, per eV and atom and averaged over about 0.1 eV, is highest (0.71) at −1.40 eV. Within 1.5 eV of the Fermi level it is lowest (0.23) at −0.10 eV."]}, "run_times": {"this_property": ["Our DFT code, r²SCAN single point with density of states (10 atoms, 252 k-points, 1,573-point k-mesh for the density of states): 85 s on 16 vCPUs (Intel Xeon)."]}}